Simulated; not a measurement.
{"formula": "BaY2CuO5", "space_group": "Pnma", "property": "surface energy and band edges", "of": {"face": "(0 0 1)", "termination": "Cu, with 2 O at 0.37 Å beneath it as cut"}, "method": {"name": "r²SCAN on a slab, with HSE06 for the band edges that are marked so", "program": "dft", "known_error": "Magnets with a gap are untested, and on ten faces of other crystals ionisation energies were on average 0.8 eV too low in r²SCAN and 0.4 eV off in HSE06, and up to 1.7 and 1.1 too low."}, "notes": ["The slab was started in the crystal's magnetic order, and no other was tried at the face.", "The band edges are the crystal's own, and leave out the face's states in the gap.", "The moments are sizes, for each element's outermost atoms, however deep those lie. Each is within a sphere whose radius is about 0.4 of its atom's shortest bond, so a change in that bond at the face changes the value by that alone.", "The slab's atoms weren't shaken in DFT, so any distortion that orders the orbitals at the face may have been missed. In our tests with a U on six faces whose ions have a choice of orbitals, shaking lowered two surface energies, by 12 and 23%.", "The slab is bare and stoichiometric. A learned potential (PET-OMat) chose its cut and starting positions, from which r²SCAN relaxed it, with its middle held. A reconstruction may have been missed.", "The remaining notes are on the crystal's structure and ground state.", "r²SCAN can choose the wrong magnetic order, or give one to a crystal that really has none."], "caution": "Some of these results are doubtful; see the notes after them.", "structure": {"cell": {"a": 12.16, "b": 5.661, "c": 7.154}, "sites": [["Ba", "4c", 0.095, 0.25, 0.0687], ["Y", "4c", 0.2123, 0.25, 0.6146], ["Y", "4c", 0.4258, 0.25, 0.8962], ["Cu", "4c", 0.3394, 0.25, 0.2834], ["O", "4c", 0.3999, 0.25, 0.5816], ["O", "8d", 0.0677, 0.5073, 0.6646], ["O", "8d", 0.228, 0.005, 0.3549]], "relaxed_in": "r²SCAN", "starting_structure": "a measured one from the Crystallography Open Database", "slab": {"atoms": 216, "thickness_A": 21.5, "surface_cell": {"a": 11.32, "b": 12.16, "gamma": 90.0}}}, "values": {"surface_energy_J_per_m2": 1.35, "ionisation_energy_eV": 4.33, "electron_affinity_eV": 2.72, "ionisation_energy_hse06_eV": 5.15, "electron_affinity_hse06_eV": 1.38, "gap_at_face_eV": 0.47, "empty_surface_states_below_conduction_bottom_eV": 1.14, "tensile_surface_stress_averaged_over_directions_N_per_m": 0.2, "outer_atoms_move_out_from_slab_middle_A": {"Cu": 0.42}, "moment_within_spheres_of_topmost_atoms_μB": {"Cu": 0.44}, "their_moment_within_spheres_in_the_crystal_μB": {"Cu": 0.63}}, "ground_state": {"method": "r²SCAN", "program": "dft", "energy_above_hull_meV_per_atom": 0, "magnetic_order": "antiferromagnetic"}, "notes_on_the_results": {"notes": ["Relaxing moves Cu atoms by up to 1.4 Å, so the values are of a face that has rearranged, and may no longer end as it was cut.", "The cut breaks 17.4 Ba–O (2.96 to 3.25 Å), 8.7 Y–O (2.27 to 2.36 Å) and 5.8 Cu–O (1.97 Å) bonds per nm², besides 2.9 Y–Cu (2.96 Å) contacts, for the two new faces together.", "Another cut of this face gives 1.22 J/m².", "The remaining notes are on the crystal's structure and ground state.", "Without a U, the gap in r²SCAN of a compound with moments on an open d shell can be several times too narrow."]}, "run_times": {"this_property": ["The learned potential PET-OMat, first guess at the structure, which DFT may not use (72 atoms): 12 s on 4 vCPUs (AMD EPYC).", "The learned potential PET-OMat, screening and relaxations of candidate slabs, 5 runs: from 11 s (at most 96 atoms) to 8.4 min (at most 200 atoms, 6 faces) on 16 vCPUs, summing to 14 min.", "r²SCAN relaxation in a fixed cell, 8 runs (spin-polarised, cell with vacuum): from 52 s (72 atoms, 4 k-points, 5 steps) to 15 min (216 atoms, 4 k-points, 7 steps) on 16 vCPUs, summing to 59 min.", "r²SCAN single point, 16 runs (spin-polarised): from 24 s (72 atoms, 18 k-points) to 14 min (216 atoms, 12 k-points, cell with vacuum) on 16 vCPUs, summing to 66 min.", "r²SCAN single point with band energies, 5 runs (spin-polarised): from 31 s (72 atoms, 8 k-points, bands at 1 k-point) to 32 min (216 atoms, 9 k-points, bands at 12 k-points, cell with vacuum) on 16 vCPUs, summing to 70 min.", "HSE06 single point with band energies (72 atoms, 4 k-points, bands at 2 k-points, spin-polarised): 1.9 min on 32 vCPUs (AMD EPYC).", "HSE06 single point, 3 runs (spin-polarised, cell with vacuum): from 6.0 min (72 atoms, 4 k-points) to 16 min (144 atoms, 4 k-points) on 16 vCPUs, summing to 33 min.", "HSE06 single point (144 atoms, 4 k-points, spin-polarised, cell with vacuum): 16 min on 32 vCPUs (Intel Xeon).", "Together these used 74 vCPU-hours.", "These runs were for 4 cuts of its faces together."]}}